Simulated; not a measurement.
{"material": "amorphous Al₀.₈B₀.₂O₁.₀₉N₀.₂₇ on GaN", "family": "amorphous insulators on GaN and silicon carbide", "design": {"channel": "GaN", "host": "Al", "guest": "B", "share": 0.2, "nitrogen": 0.2}, "what": "one cell of amorphous Al₀.₈B₀.₂O₁.₀₉N₀.₂₇", "formula": "Al44B11N15O60", "method": "Quenched from the melt with the learned potential PET-MAD, which also gave the vibrations, and relaxed with its cell in r²SCAN (our DFT code). The gap with vibrations is from one snapshot, so its difference from the gap at rest is noisy. A gap is at Γ. It passes over one filled level for every 20 anions, and up to as many empty ones that are spread over fewer than ten atoms. The optical permittivity is from r²SCAN in VASP.", "check_against_measurements": {"summary": "Barriers for holes were compared with 18 photoemission values from three groups, mostly of simple oxides on GaN. A change of insulator within one group's values was 0.63 eV off, against 1.03 eV for predicting no change, but among the metal oxides alone it was hardly better than predicting no change. Barriers for electrons failed the same check (1.6 eV off, no better than no change), and oxynitrides, the interface's own dipole and the other properties are unchecked.", "properties": {"barrier for holes": {"bar": "missed, with an error in a change of 0.63 eV, where 0.5 was allowed and predicting no change gives 1.03", "least_change_taken_as_resolved": "0.65 eV"}}, "failed": {"barrier for electrons": "an error in a change of 1.63 eV, against a bar of 0.50 and 1.60 for predicting no change"}}, "known_limit": "Against 12 measured cases on GaN and SiC, ten of this method's conduction edges were within about 0.8 eV, as often high as low. MgO's was about 3 eV too low, and that of an oxide of Al and Ti 1.5 eV too high. So a change in the barrier for electrons between insulators was no better than predicting none.", "caveats": ["By our own rule, a cell is partly crystallised if its cations' strongest Bragg peak is over half a perfect crystal's. Glassy ones have 0.15 to 0.4 of it, and some lie between.", "The hybrid's gaps of these glasses can miss those of real films by about 2 eV either way. Silica's is 9.9 eV against a measured 8.9 (Afanas'ev and Stesmans, 2000), and MgO's barriers on GaN are 2.3 eV for holes and 0.1 for electrons, against a measured 1.2 and 2.8 (Supardan and colleagues, 2019)."], "quench_ps": 14.4, "partly_crystallised": false, "gap_ev": {"r2scan": 4.181, "hse06": 5.176, "dielectric_dependent_pbe0": 6.927, "dielectric_dependent_pbe0_with_vibrations": 6.651}, "cations": {"Al": {"anions_around": 4.273, "median_bond_angstrom": 1.811}, "B": {"anions_around": 3.0, "median_bond_angstrom": 1.418}}, "largest_force_left_ev_angstrom": 0.048, "structure_from_learned_potential": {"lattice_angstrom": [[11.587, 0.0, 0.0], [0.0, 11.587, 0.0], [0.0, 0.0, 11.587]], "sites_fractional": [["O", 0.4262, 0.4781, 0.4227], ["O", 0.911, 0.5308, 0.0287], ["Al", 0.8226, 0.6576, 0.0593], ["O", 0.6826, 0.8131, 0.125], ["O", 0.8798, 0.3737, 0.5992], ["Al", 0.0554, 0.8909, 0.3599], ["O", 0.3405, 0.1014, 0.5715], ["O", 0.7509, 0.2389, 0.5212], ["O", 0.9256, 0.2705, 0.4245], ["Al", 0.3826, 0.5323, 0.8212], ["O", 0.6938, 0.5945, 0.1015], ["Al", 0.1209, 0.771, 0.9527], ["O", 0.759, 0.6758, 0.3443], ["Al", 0.9831, 0.2231, 0.8922], ["O", 0.8227, 0.7324, 0.9282], ["Al", 0.8348, 0.0811, 0.7592], ["O", 0.3019, 0.6794, 0.3707], ["Al", 0.2104, 0.0413, 0.5137], ["Al", 0.2304, 0.3097, 0.8743], ["O", 0.4277, 0.8829, 0.4268], ["Al", 0.638, 0.4815, 0.7611], ["Al", 0.4758, 0.1326, 0.5036], ["Al", 0.9523, 0.8624, 0.1356], ["Al", 0.3798, 0.3631, 0.1284], ["O", 0.8976, 0.7256, 0.171], ["O", 0.9782, 0.7692, 0.3964], ["Al", 0.3632, 0.0748, 0.7993], ["O", 0.8563, 0.975, 0.8688], ["O", 0.614, 0.644, 0.8014], ["Al", 0.453, 0.2891, 0.8694], ["Al", 0.6403, 0.7054, 0.2293], ["O", 0.3231, 0.4488, 0.238], ["O", 0.185, 0.0775, 0.1101], ["O", 0.4774, 0.8241, 0.6433], ["O", 0.995, 0.8539, 0.9937], ["N", 0.3238, 0.9187, 0.7699], ["O", 0.9605, 0.5241, 0.2958], ["N", 0.5809, 0.2088, 0.9233], ["Al", 0.8385, 0.4461, 0.9252], ["Al", 0.9226, 0.8374, 0.8542], ["Al", 0.824, 0.058, 0.0057], ["B", 0.7079, 0.7561, 0.4148], ["O", 0.3938, 0.2106, 0.1755], ["B", 0.8592, 0.2997, 0.5121], ["B", 0.7877, 0.7901, 0.6194], ["Al", 0.0719, 0.2566, 0.3979], ["Al", 0.1834, 0.861, 0.7043], ["N", 0.7123, 0.7915, 0.5321], ["O", 0.9415, 0.3625, 0.8538], ["O", 0.4033, 0.5539, 0.6561], ["N", 0.1963, 0.9285, 0.4111], ["O", 0.2411, 0.4674, 0.8251], ["N", 0.5153, 0.0069, 0.7549], ["O", 0.98, 0.1434, 0.7632], ["Al", 0.0787, 0.1863, 0.1012], ["Al", 0.4557, 0.9562, 0.295], ["O", 0.6083, 0.4542, 0.6115], ["O", 0.3718, 0.6895, 0.8137], ["O", 0.687, 0.3179, 0.7664], ["O", 0.6158, 0.8091, 0.3603], ["B", 0.4077, 0.1896, 0.297], ["N", 0.3322, 0.2249, 0.7788], ["B", 0.6437, 0.919, 0.1084], ["N", 0.5057, 0.6328, 0.2193], ["Al", 0.9165, 0.6623, 0.3152], ["Al", 0.2981, 0.3881, 0.3978], ["B", 0.6963, 0.2578, 0.8752], ["N", 0.5988, 0.0245, 0.5474], ["Al", 0.506, 0.7033, 0.8933], ["B", 0.8615, 0.021, 0.2877], ["N", 0.494, 0.112, 0.3419], ["Al", 0.6394, 0.1008, 0.2635], ["O", 0.4652, 0.5798, 0.9704], ["O", 0.5168, 0.2652, 0.5662], ["O", 0.3459, 0.9692, 0.1945], ["O", 0.0853, 0.629, 0.9811], ["O", 0.335, 0.2419, 0.3678], ["O", 0.5291, 0.3956, 0.1096], ["N", 0.3978, 0.0497, 0.9581], ["O", 0.8609, 0.9862, 0.1599], ["B", 0.4391, 0.911, 0.7198], ["N", 0.7983, 0.5213, 0.7898], ["Al", 0.0224, 0.0976, 0.6232], ["Al", 0.375, 0.7007, 0.6615], ["Al", 0.7564, 0.0793, 0.5021], ["Al", 0.3588, 0.8906, 0.9344], ["O", 0.062, 0.5149, 0.7158], ["N", 0.126, 0.1784, 0.5288], ["N", 0.7596, 0.0501, 0.3473], ["O", 0.4957, 0.4251, 0.8151], ["O", 0.1212, 0.2512, 0.9617], ["Al", 0.2857, 0.8062, 0.4428], ["Al", 0.2078, 0.9198, 0.1423], ["O", 0.5052, 0.8444, 0.9373], ["Al", 0.6252, 0.2877, 0.0617], ["O", 0.7251, 0.3565, 0.9683], ["O", 0.1425, 0.3253, 0.7323], ["Al", 0.7655, 0.6727, 0.8016], ["O", 0.1454, 0.3926, 0.3796], ["N", 0.243, 0.8374, 0.0164], ["O", 0.9501, 0.1472, 0.0263], ["Al", 0.9247, 0.4469, 0.7199], ["Al", 0.5554, 0.0439, 0.9216], ["O", 0.9657, 0.0131, 0.34], ["Al", 0.563, 0.8699, 0.5072], ["O", 0.2559, 0.7696, 0.5977], ["O", 0.0631, 0.2631, 0.2328], ["Al", 0.2502, 0.2482, 0.6303], ["O", 0.093, 0.4648, 0.1055], ["O", 0.6744, 0.9926, 0.0138], ["B", 0.038, 0.5424, 0.0397], ["O", 0.6927, 0.1019, 0.7118], ["Al", 0.6531, 0.3061, 0.6169], ["B", 0.6027, 0.0412, 0.672], ["B", 0.1466, 0.4449, 0.7479], ["O", 0.6804, 0.1967, 0.1603], ["Al", 0.3376, 0.0906, 0.0948], ["O", 0.5735, 0.9732, 0.1899], ["O", 0.8758, 0.0517, 0.6007], ["Al", 0.4533, 0.4334, 0.5665], ["Al", 0.3943, 0.5799, 0.3094], ["O", 0.3459, 0.3291, 0.9824], ["O", 0.0809, 0.8087, 0.8049], ["O", 0.0836, 0.8701, 0.2077], ["Al", 0.5463, 0.5495, 0.0963], ["O", 0.7915, 0.1753, 0.8875], ["N", 0.8428, 0.7845, 0.7168], ["O", 0.1251, 0.9832, 0.6377], ["O", 0.3092, 0.3648, 0.557], ["Al", 0.0638, 0.4285, 0.2497]]}, "structure_after_r2scan": {"lattice_angstrom": [[11.584, -0.042, 0.006], [-0.042, 11.732, -0.033], [0.006, -0.033, 11.427]], "sites_fractional": [["O", 0.4266, 0.4793, 0.4221], ["O", 0.9122, 0.5316, 0.0294], ["Al", 0.8246, 0.6565, 0.0588], ["O", 0.6802, 0.8145, 0.122], ["O", 0.8757, 0.38, 0.5944], ["Al", 0.0533, 0.8888, 0.3637], ["O", 0.3431, 0.0983, 0.572], ["O", 0.7528, 0.2363, 0.5232], ["O", 0.9283, 0.2676, 0.4256], ["Al", 0.3835, 0.5325, 0.8222], ["O", 0.6932, 0.596, 0.0958], ["Al", 0.1214, 0.7707, 0.9533], ["O", 0.7575, 0.6755, 0.3432], ["Al", 0.9764, 0.2261, 0.8941], ["O", 0.8245, 0.7325, 0.9284], ["Al", 0.8376, 0.0794, 0.7605], ["O", 0.3023, 0.6783, 0.372], ["Al", 0.2123, 0.0398, 0.5141], ["Al", 0.229, 0.3089, 0.8736], ["O", 0.4277, 0.8831, 0.4242], ["Al", 0.6384, 0.4822, 0.7604], ["Al", 0.4782, 0.1307, 0.5056], ["Al", 0.9507, 0.8611, 0.1371], ["Al", 0.3801, 0.3617, 0.1284], ["O", 0.8968, 0.7256, 0.1727], ["O", 0.9752, 0.7688, 0.4009], ["Al", 0.3616, 0.0729, 0.7968], ["O", 0.8603, 0.9759, 0.8715], ["O", 0.6143, 0.6435, 0.8014], ["Al", 0.4528, 0.2889, 0.8664], ["Al", 0.6379, 0.7073, 0.2265], ["O", 0.3217, 0.4478, 0.2372], ["O", 0.1824, 0.0792, 0.1091], ["O", 0.4772, 0.8229, 0.6429], ["O", 0.9962, 0.8524, 0.9949], ["N", 0.3231, 0.9175, 0.7701], ["O", 0.9626, 0.5259, 0.2995], ["N", 0.5818, 0.211, 0.9209], ["Al", 0.8381, 0.4473, 0.9255], ["Al", 0.9236, 0.8381, 0.8549], ["Al", 0.8245, 0.0576, 0.0076], ["B", 0.7072, 0.7563, 0.4135], ["O", 0.394, 0.2113, 0.1741], ["B", 0.8596, 0.2993, 0.5118], ["B", 0.7886, 0.7916, 0.6184], ["Al", 0.075, 0.2574, 0.3992], ["Al", 0.1831, 0.8608, 0.704], ["N", 0.7106, 0.793, 0.532], ["O", 0.9398, 0.3642, 0.8523], ["O", 0.4042, 0.556, 0.6557], ["N", 0.1959, 0.9262, 0.4122], ["O", 0.2424, 0.4657, 0.8254], ["N", 0.5133, 0.0057, 0.7539], ["O", 0.9814, 0.145, 0.7641], ["Al", 0.0787, 0.1881, 0.1015], ["Al", 0.453, 0.9591, 0.2935], ["O", 0.6083, 0.4541, 0.6089], ["O", 0.3706, 0.6884, 0.8156], ["O", 0.689, 0.3179, 0.7635], ["O", 0.6161, 0.8085, 0.3581], ["B", 0.4074, 0.1905, 0.2972], ["N", 0.3306, 0.2219, 0.7784], ["B", 0.6408, 0.9185, 0.1046], ["N", 0.5061, 0.6305, 0.2192], ["Al", 0.9155, 0.6618, 0.3178], ["Al", 0.2993, 0.3886, 0.3982], ["B", 0.6979, 0.2587, 0.8733], ["N", 0.601, 0.0239, 0.5467], ["Al", 0.5055, 0.7023, 0.8954], ["B", 0.8602, 0.019, 0.2877], ["N", 0.4927, 0.1125, 0.3416], ["Al", 0.6381, 0.1001, 0.2616], ["O", 0.4655, 0.5762, 0.9686], ["O", 0.519, 0.263, 0.5649], ["O", 0.3424, 0.974, 0.1948], ["O", 0.0867, 0.6303, 0.9833], ["O", 0.3357, 0.2441, 0.3682], ["O", 0.5296, 0.3952, 0.1107], ["N", 0.399, 0.0496, 0.9576], ["O", 0.8597, 0.9839, 0.1589], ["B", 0.4379, 0.9096, 0.7199], ["N", 0.7983, 0.5226, 0.789], ["Al", 0.0244, 0.097, 0.6236], ["Al", 0.3739, 0.7005, 0.6619], ["Al", 0.7578, 0.0791, 0.5019], ["Al", 0.3602, 0.891, 0.9372], ["O", 0.0638, 0.5131, 0.7143], ["N", 0.1293, 0.1763, 0.5282], ["N", 0.7585, 0.0511, 0.3457], ["O", 0.4949, 0.4238, 0.8114], ["O", 0.1177, 0.2535, 0.9615], ["Al", 0.2857, 0.8055, 0.4418], ["Al", 0.2043, 0.9231, 0.1432], ["O", 0.5034, 0.8408, 0.9411], ["Al", 0.6252, 0.2887, 0.0622], ["O", 0.7258, 0.3571, 0.9689], ["O", 0.1433, 0.3257, 0.7302], ["Al", 0.7662, 0.6728, 0.801], ["O", 0.1463, 0.3937, 0.3843], ["N", 0.2419, 0.84, 0.0177], ["O", 0.9479, 0.1497, 0.0305], ["Al", 0.9249, 0.4488, 0.7178], ["Al", 0.5559, 0.0496, 0.9191], ["O", 0.9626, 0.0078, 0.3432], ["Al", 0.5629, 0.8702, 0.5053], ["O", 0.255, 0.7685, 0.598], ["O", 0.0661, 0.2659, 0.2339], ["Al", 0.2512, 0.2478, 0.6297], ["O", 0.0931, 0.4663, 0.107], ["O", 0.6731, 0.9938, 0.0109], ["B", 0.0392, 0.5437, 0.0411], ["O", 0.6943, 0.0916, 0.7202], ["Al", 0.6533, 0.3089, 0.6135], ["B", 0.6038, 0.0377, 0.673], ["B", 0.1479, 0.4438, 0.7465], ["O", 0.6789, 0.1965, 0.1594], ["Al", 0.3353, 0.0921, 0.0935], ["O", 0.5717, 0.973, 0.1883], ["O", 0.8772, 0.0511, 0.6003], ["Al", 0.4532, 0.4366, 0.5675], ["Al", 0.393, 0.5797, 0.3083], ["O", 0.3459, 0.3282, 0.9813], ["O", 0.0803, 0.8071, 0.8037], ["O", 0.0817, 0.87, 0.2099], ["Al", 0.5473, 0.547, 0.0961], ["O", 0.7948, 0.1784, 0.8876], ["N", 0.8445, 0.7847, 0.7165], ["O", 0.1263, 0.9847, 0.6408], ["O", 0.3125, 0.3643, 0.5592], ["Al", 0.065, 0.4305, 0.253]]}, "run_times": ["r²SCAN and HSE06 on the channel's crystal in our DFT code (4 atoms): 11 s on 16 vCPUs (Intel Xeon).", "melt, quench and vibrations of the glass with PET-MAD, 6 runs (130 atoms): 2,277 to 3,212 s each on 4 vCPUs (AMD EPYC).", "r²SCAN relaxation of the glass in our DFT code, 6 runs (130 atoms): 185 to 742 s each on 16 vCPUs (Intel Xeon).", "levels of the glass in our DFT code, once with HSE06 and twice with dielectric-dependent PBE0, 6 runs (130 atoms): 253 to 507 s each on 16 vCPUs (Intel Xeon).", "melt and quench of the insulator on the channel with PET-MAD, 10 runs (318 atoms): 1,314 to 1,953 s each on 16 vCPUs (AMD EPYC, Intel Xeon).", "r²SCAN relaxation of the stack in our DFT code, 10 runs (408 atoms): 375 to 2,450 s each on 16 vCPUs (Intel Xeon)."]}